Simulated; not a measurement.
{"formula": "CsBi2", "space_group": "Fd-3m", "property": "sound speeds, the Debye temperature, and rough estimates of the thermal conductivity", "method": {"name": "Christoffel's equation for sound, starting from the crystal as relaxed in RPBE", "program": "dft", "run_in": "RPBE", "by_quantity": ["Debye temperature, longitudinal speed of sound, transverse speed of sound: RPBE, from the elastic constants"], "in_general": "The elastic constants, from strained cells in the ground state's own method, give the speeds and the Debye temperature. Cahill's model gives the conductivity of a glass, and Slack's formula a rough one for the crystal, with no scattering calculated and the anharmonicity guessed from Poisson's ratio. In our test on 51 measured crystals, with r²SCAN's elastic constants, Slack's was typically off by a factor of 2.6, either way. The ground state's own program gives the stresses. Our own scripts fit the elastic constants to them, and apply the published formulas."}, "values": {"longitudinal_sound_speed_of_a_polycrystal_in_km/s": 2.18, "shear_sound_speed_of_a_polycrystal_in_km/s": 1.11, "Debye_mean_of_the_sound_speeds_in_km/s": 1.24, "highest_sound_speed_in_any_direction_in_km/s": 2.23, "lowest_sound_speed_in_any_direction_in_km/s": 1.07, "acoustic_impedance_of_a_polycrystal_in_MRayl": 15.9, "Debye_temperature_from_the_elastic_constants_in_K": 107, "least_lattice_thermal_conductivity_at_300_K_by_Cahill's_model_in_W/(m_K)": 0.2, "lattice_thermal_conductivity_at_300_K_by_Slack's_formula_in_W/(m_K)": null}, "structure": {"origin_choice": 2, "cell": {"a": 10.018}, "sites": [["Cs", "8a", 0.125, 0.125, 0.125], ["Bi", "16d", 0.5, 0.5, 0.5]], "relaxed_in": "RPBE", "starting_structure": "a calculated one from the Materials Project"}, "notes_on_the_results": {"notes": ["Sound, from the elastic constants by the DFT code's RPBE: in a polycrystal 2.18 km/s lengthwise and 1.11 in shear, from a bulk modulus of 22.6 GPa, a shear modulus of 9.0 GPa and a density of 7.28 g/cm³. Its acoustic impedance is 15.9 MRayl.", "The three waves' speeds in km/s are 2.23, 1.07 and 1.07 along a. Over all directions they range from 1.07 to 2.23.", "Debye temperature: 107 K, from a mean speed of 1.24 km/s, which is over the single crystal's directions and weights the slowest waves most.", "Cahill's model gives 0.20 W/(m K) at 300 K for the conductivity that its lattice would have as a glass, which is roughly the least that it could have.", "In RPBE it is a metal, whose electrons carry and scatter heat, so Slack's estimate is left out."]}, "run_times": {"this_calculation": ["RPBE relaxation in a fixed cell for the elastic constants, 2 runs (6 atoms, 10×10×10 k-mesh, 3 steps): 15 to 17 s each on 16 vCPUs (AMD EPYC)."]}}